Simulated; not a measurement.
{"formula": "Zr3PdPt2In2Ga", "space_group": "Amm2", "property": "surface energy and work function", "of": {"face": "(1 0 2)", "terminations": ["PdGa, with Zr at 0.34 Å beneath it as cut", "2 Pt, with 2 Zr at 0.19 Å beneath it as cut"]}, "method": {"name": "r²SCAN on a slab", "program": "dft", "known_error": "In our r²SCAN tests, work functions were 0.2 eV too low on average and up to 0.7 (37 faces of 16 crystals), and five elements' mean surface energies within 21% of measurement; compounds' are untested."}, "notes": ["The surface stress is rough: in our test on one face of a metal, it went from 0.8 to 1.9 N/m with the mesh and the thickness.", "The slab's two sides differ, so its energy and stress are their means, and any pair of numbers is in the order of the terminations.", "The slab is bare and stoichiometric. A learned potential (PET-OMat) chose its cut and starting positions, from which r²SCAN relaxed it, with its middle held. A reconstruction may have been missed, and no other thickness was tried.", "The values leave out spin–orbit coupling."], "values": {"mean_surface_energy_J_per_m2": 1.45, "work_function_eV": [4.35, 4.17], "mean_tensile_surface_stress_averaged_over_directions_N_per_m": 1.9, "outer_atoms_move_out_from_slab_middle_A": [{"Ga": -0.17, "Pd": -0.26}, {"Pt": -0.21}]}, "structure": {"cell": {"a": 3.603, "b": 12.807, "c": 7.349}, "sites": [["Zr", "2a", 0, 0, 0], ["Zr", "4d", 0, 0.1974, 0.3806], ["Pd", "2a", 0, 0, 0.5637], ["Pt", "4e", 0.5, 0.1642, 0.0941], ["In", "4e", 0.5, 0.1298, 0.7196], ["Ga", "2b", 0.5, 0, 0.3181]], "relaxed_in": "r²SCAN", "starting_structure": "a calculated one from the Open Quantum Materials Database", "slab": {"atoms": 45, "thickness_A": 12.9, "surface_cell": {"a": 8.22, "b": 8.22, "gamma": 77.6}}}, "ground_state": {"method": "r²SCAN", "program": "dft", "energy_above_hull_meV_per_atom": 1, "magnetic_order": "none"}, "notes_on_the_results": {"notes": ["The cut breaks 9.1 Zr–In (3.09 to 3.20 Å), 9.1 Zr–Pt (2.80 to 2.98 Å), 4.6 Zr–Ga (2.95 to 3.14 Å), 4.6 Zr–Zr (3.60 Å), 3.0 Pd–In (2.71 Å), 3.0 Pt–In (2.79 Å), 1.5 Pd–Ga (2.55 Å) and 1.5 Zr–Pd (3.21 Å) bonds per nm², for the two new faces together."]}, "run_times": {"this_property": ["The learned potential PET-OMat, first guess at the structure, which DFT may not use (9 atoms): 8 s on 4 vCPUs (AMD EPYC).", "The learned potential PET-OMat, screening and relaxations of candidate slabs, 3 runs (at most 112 atoms): from 48 s (1 face) to 4.6 min (12 faces) on 16 vCPUs, summing to 6.3 min.", "r²SCAN relaxation in a fixed cell, 5 runs (cell with vacuum): from 39 s (18 atoms, 50 k-points, 7 steps) to 3.8 min (45 atoms, 25 k-points, 7 steps) on 16 vCPUs, summing to 7.8 min.", "r²SCAN single point, 10 runs: from 24 s (9 atoms, 1,320 k-points) to 93 s (45 atoms, 49 k-points, cell with vacuum) on 16 vCPUs (AMD EPYC), summing to 9.1 min.", "Together these used 6.2 vCPU-hours.", "These runs were for 5 cuts of its faces together."]}}